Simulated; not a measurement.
{"formula": "HgMnI2", "space_group": "R-3m", "property": "electric field gradients and quadrupole couplings", "method": {"name": "r²SCAN+U+rVV10 (U = 1.7 eV on Mn)", "program": "dft", "known_error": "These runs use the DFT code's usual PAW data, as the ground state did."}, "notes": ["The gradients are for atoms at rest. Vzz is the tensor's principal value of largest size. A coupling is the size of eQVzz/h, for the isotope's tabulated quadrupole moment Q (Stone, IAEA, INDC(NDS)-0833, 2021).", "Spin–orbit coupling is left out, which can move the gradients at and beside Hg and I. In our tests it moved some heavy elements' by next to nothing, and Bi's in Bi₂Se₃ by over half.", "We haven't compared a gradient at Hg with measurement, so the known error doesn't cover it.", "The gradients are those of the magnetic state, whose order, uneven filling of the orbitals or slight distortion can give a site a gradient or an asymmetry that the structure's symmetry forbids. Where it makes a site's atoms differ, the largest is given. An NQR line leaves out the hyperfine field of that order, which would split it.", "The remaining notes are on the crystal's structure and ground state.", "In our tests on five chlorides and bromides, the gap in r²SCAN with a U was up to 1.5 eV too narrow.", "With spin–orbit coupling a gap in r²SCAN+U+rVV10 is usually too narrow, so it needn't be nearer the real one than the gap without.", "r²SCAN+U+rVV10 can choose the wrong magnetic order, or give one to a crystal that really has none."], "caution": "The crystal's structure or ground state is in some doubt; see the notes after the results.", "structure": {"cell": {"a": 4.092, "c": 28.787}, "sites": [["Hg", "3a", 0, 0, 0], ["Mn", "3b", 0, 0, 0.5], ["I", "6c", 0, 0, 0.2254]], "relaxed_in": "r²SCAN+U+rVV10 (U = 1.7 eV on Mn)", "starting_structure": "a calculated one from the Alexandria database"}, "values": {"sites": {"Hg": {"Vzz_1e21_V_per_m2": -0.73, "asymmetry": 0.0, "Vzz_axis": "along c", "isotope": "201Hg", "quadrupole_coupling_size_MHz": 6.8, "highest_NQR_line_MHz": 3.4}, "Mn": {"Vzz_1e21_V_per_m2": -0.25, "asymmetry": 0.0, "isotope": "55Mn", "quadrupole_coupling_size_MHz": 2.0, "highest_NQR_line_MHz": 0.599}, "I": {"Vzz_1e21_V_per_m2": -0.87, "asymmetry": 0.0, "isotope": "127I", "quadrupole_coupling_size_MHz": 14.5, "highest_NQR_line_MHz": 4.34}}}, "ground_state": {"method": "r²SCAN+U+rVV10", "program": "dft", "energy_above_hull_meV_per_atom": 82, "magnetic_order": "antiferromagnetic"}, "notes_on_the_results": {"notes": ["The remaining notes are on the crystal's structure and ground state.", "The crystal's strongest bonds, judged by their lengths, formed layers before its relaxation, and now form a three-dimensional network."]}, "run_times": {"this_property": ["r²SCAN+U+rVV10 single point with electric field gradients (8 atoms, 169 k-points, spin-polarised): 34 s on 4 vCPUs (Intel Xeon)."]}}